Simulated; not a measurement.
{"material": "amorphous SiO₂/largely crystalline HfO₂ with an oxide layer of 50% Sm and 50% Sr", "family": "dipole layers between amorphous silica and largely crystalline hafnia", "design": {"dopant": "Sm", "codopant": "Sr", "share": 50}, "added_cations_1e14_per_cm2": {"Sm": 3.63, "Sr": 3.63}, "method": "Learned potentials made this structure. NEP89 quenched the two films, and PET-MAD relaxed them, and then, with every mass set to 25 u, melted the middle of the stack at 5000 K, held it at 3200 K for 4.5 ps, cooled it to 1400 K in 9 ps and then to 100 K, and relaxed it. r²SCAN in our DFT code at 500 eV (PAW, Γ point, dipole correction) then relaxed it for up to 12 steps, towards 0.12 eV/Å. Atoms tagged 0 stayed where the potentials put them, and those tagged 2 moved as one body. The undoped stacks' and crystalline oxides' values were calculated beforehand in our DFT code, with the same PAW files. A threshold shift is the vacuum step of a blank, which is the same stack with a layer of HfO₂, less this stack's. The learned potential is poor for open 4f shells, so it melted Y in place of Sm, and only the DFT relaxation tells the two apart. There Sm is trivalent, with its 4f electrons held in the core, so their levels are left out of the gap.", "check_against_measurements": "This method missed its check: for six elements, differences between mean shifts were 0.32 V off, where 0.25 was allowed and predicting no change gives 0.44. That supports a large change's direction, and not its size. The other quantities are unchecked. No measured shift was compared for Sm. Measured with Sr alone, in other stacks: the most negative of five caps of unknown dose (Kirsch et al., Applied Physics Letters, 2008), whose shifts were 0.25 to 0.6 V in size (Sivasubramani et al., VLSI Symposium 2007).", "limits": "There is no silicon channel, gate metal or fixed charge, and the layer was put at the interface by hand. The potentials have no explicit long-range electrostatics. PET-MAD's energies favour large dipoles more than r²SCAN's do, so it probably exaggerates differences between layers. The slab's free faces can set its gap. The melt's height is fixed by an assumed volume for each oxide, which the added thickness mostly repeats.", "note": "This is one small glass. Its step scatters from glass to glass by 0.6 to 1.2 V, depending on the layer, so only the mean of many is a prediction. A state's shares are as our DFT code divides it among the atoms, and another division would give other shares.", "caution": "Some of these results are doubtful; see the notes after them.", "zero_of_the_shifts": "The blank only adds HfO₂ to HfO₂, which should shift nothing, yet its vacuum step lies 0.26 ± 0.05 V from that of the stack with no layer, for an unknown cause. So the zero of these shifts is unsure by about that much, and those from the blank were mostly more negative than the measured ones.", "threshold_shift_of_all_cells_V": {"mean": -0.923, "standard_error": 0.067, "cells": 128, "mean_from_the_stack_with_no_layer": -0.659}, "r2SCAN": {"vacuum_step_hafnia_less_silica_eV": -0.414, "slab_gap_eV": 4.059, "highest_filled_state_shares": {"O": 0.92, "Si": 0.01, "Hf": 0.01, "Sm": 0.01, "Sr": 0.05}, "lowest_empty_state_shares": {"O": 0.39, "Si": 0.0, "Hf": 0.61, "Sm": 0.0, "Sr": 0.0}, "threshold_shift_V": -1.135, "largest_force_left_eV_per_angstrom": 0.356, "dopants": {"Sm": {"effective_coordination_number": 6.04, "oxygen_bond_angstrom": 2.347, "share_of_its_oxygens_on_Si": 0.21, "share_of_its_oxygens_on_Hf": 0.74}, "Sr": {"effective_coordination_number": 4.58, "oxygen_bond_angstrom": 2.488, "share_of_its_oxygens_on_Si": 0.56, "share_of_its_oxygens_on_Hf": 0.62}}, "Si_O_Si_bridges": 44, "oxygens_on_one_Si": 8, "O_O_bonds": 0}, "structure_from_the_learned_potentials": {"cell_angstrom": [10.5, 10.5, 29.0], "elements": "O O Si O O O O O O O Si O O O Si Si O O Si Si O O Si Si O O Si O Si Si O Si Si Si Si Si O Si Si O Si O Si O O O O O Si O O O O O O Si O O O O O O O Si O O Si O O O O O Hf O O Hf O O O O O Hf Hf Hf O Hf O O O O Hf O O O Hf O O Hf Hf O O O O O O O Hf O O O Hf Hf Hf O O O O O O O O Hf O O O Hf Hf Hf O Hf O Hf O O Hf O O O O Hf Hf Hf O O O Sm Sr O O O Sm O Sm O O Sr O Sm Sr O Sr O", "tags": "010111010010110100001001011111000111000000000101000011110111110111111000211212212211112222212211112211211212211121122121221121121222211211221221111111111111111111", "positions_angstrom": [[8.918, 8.432, 8.29], [3.126, 0.506, 11.957], [9.775, 1.052, 7.056], [7.944, 10.151, 10.114], [7.375, 2.388, 10.505], [5.614, 0.56, 10.997], [4.837, 8.443, 7.888], [9.934, 8.32, 10.795], [6.283, 1.078, 8.504], [0.777, 1.049, 6.469], [5.207, 7.958, 13.141], [5.702, 6.305, 5.46], [0.742, 0.2, 10.956], [5.012, 6.768, 9.9], [7.134, 6.383, 6.332], [1.641, 10.402, 12.268], [3.78, 4.45, 5.205], [2.109, 9.531, 5.344], [1.842, 8.138, 6.186], [5.511, 2.351, 7.858], [4.293, 7.262, 14.271], [2.535, 3.349, 7.158], [4.111, 5.93, 5.855], [7.975, 3.911, 10.325], [6.579, 3.515, 7.635], [1.522, 1.84, 16.13], [0.388, 1.41, 9.952], [2.466, 4.434, 9.568], [2.054, 0.59, 15.154], [8.64, 8.654, 9.875], [4.159, 5.885, 7.479], [8.142, 3.76, 7.358], [2.794, 3.078, 8.728], [10.21, 3.56, 12.14], [2.234, 5.124, 11.054], [0.586, 7.602, 11.751], [8.94, 2.442, 6.757], [2.239, 0.499, 6.042], [9.228, 8.556, 6.699], [8.087, 7.658, 5.93], [5.133, 6.892, 8.322], [8.111, 5.044, 6.332], [3.501, 2.99, 5.894], [4.367, 2.756, 8.927], [4.866, 2.257, 6.384], [10.089, 2.37, 10.994], [2.849, 6.98, 5.536], [6.719, 4.955, 10.531], [3.508, 9.333, 8.217], [3.264, 0.193, 7.323], [6.653, 6.576, 7.874], [2.259, 8.384, 7.754], [7.542, 7.551, 10.329], [3.51, 5.123, 11.97], [1.105, 4.225, 11.81], [4.254, 10.194, 11.15], [0.204, 7.961, 6.242], [1.489, 6.595, 10.847], [8.879, 4.426, 11.59], [6.012, 6.782, 12.28], [4.572, 8.884, 12.005], [3.604, 0.828, 14.945], [8.663, 4.085, 8.868], [6.876, 0.885, 10.021], [3.591, 9.764, 9.747], [0.015, 6.922, 13.094], [6.376, 6.549, 10.741], [1.773, 1.958, 9.312], [9.961, 3.541, 13.728], [9.102, 10.183, 6.447], [2.8, 1.732, 5.111], [9.939, 0.973, 8.676], [10.341, 7.818, 23.462], [5.094, 10.212, 20.272], [8.35, 2.456, 19.617], [6.841, 2.57, 23.464], [3.258, 7.269, 18.058], [1.594, 3.863, 23.836], [3.341, 1.094, 22.075], [5.162, 7.709, 19.799], [10.339, 9.069, 21.878], [3.341, 2.568, 23.462], [4.902, 0.968, 18.61], [10.372, 8.667, 19.647], [8.581, 10.228, 20.228], [6.267, 7.026, 15.479], [8.591, 1.424, 23.889], [3.341, 6.345, 22.077], [6.842, 6.344, 22.076], [8.589, 9.113, 23.836], [8.591, 5.232, 22.364], [8.49, 7.769, 19.492], [10.342, 6.347, 22.073], [1.59, 1.422, 23.887], [1.575, 0.509, 18.009], [1.579, 4.585, 20.117], [6.813, 10.444, 18.24], [10.147, 3.621, 19.803], [3.341, 7.818, 23.464], [5.09, 1.422, 23.888], [8.501, 2.015, 16.691], [10.208, 10.065, 18.124], [10.34, 1.096, 22.076], [6.83, 5.424, 14.357], [8.276, 7.26, 15.61], [5.092, 6.672, 23.888], [5.039, 6.174, 18.309], [6.84, 9.068, 21.88], [10.34, 3.819, 21.882], [5.468, 2.16, 17.148], [6.845, 8.937, 19.691], [8.703, 0.92, 18.356], [6.842, 7.817, 23.463], [1.604, 7.527, 20.013], [1.567, 10.139, 19.994], [5.087, 3.863, 23.837], [8.587, 3.864, 23.838], [3.438, 4.719, 18.234], [6.841, 1.095, 22.076], [5.082, 5.017, 20.209], [8.593, 6.672, 23.889], [5.091, 10.482, 22.363], [3.469, 10.04, 18.166], [2.971, 1.98, 18.716], [3.341, 3.818, 21.878], [3.477, 3.584, 19.816], [6.863, 3.809, 19.833], [1.59, 10.483, 22.361], [5.262, 2.477, 19.923], [5.091, 5.233, 22.364], [5.09, 9.112, 23.837], [8.589, 10.484, 22.363], [6.84, 3.817, 21.88], [6.399, 7.54, 17.502], [3.308, 8.661, 19.696], [1.589, 9.113, 23.834], [0.163, 7.408, 17.957], [8.595, 4.909, 20.313], [3.341, 9.067, 21.879], [10.341, 2.568, 23.464], [1.592, 5.982, 18.281], [1.59, 5.233, 22.364], [1.59, 6.672, 23.888], [5.777, 2.796, 14.524], [5.153, 5.504, 16.356], [6.86, 3.716, 16.096], [5.452, 4.179, 12.698], [1.663, 9.858, 16.147], [0.174, 2.081, 18.532], [1.538, 5.298, 16.342], [8.937, 5.737, 14.104], [1.221, 0.511, 13.713], [10.397, 3.386, 16.362], [8.845, 4.757, 16.029], [1.592, 8.78, 12.372], [5.89, 0.546, 15.148], [6.869, 4.901, 18.196], [8.669, 6.444, 17.634], [3.584, 3.445, 16.033], [6.279, 8.706, 14.115], [1.975, 7.496, 15.099], [10.276, 4.769, 18.233]]}, "structure_after_r2SCAN": {"cell_angstrom": [10.5, 10.5, 29.0], "elements": "O O Si O O O O O O O Si O O O Si Si O O Si Si O O Si Si O O Si O Si Si O Si Si Si Si Si O Si Si O Si O Si O O O O O Si O O O O O O Si O O O O O O O Si O O Si O O O O O Hf O O Hf O O O O O Hf Hf Hf O Hf O O O O Hf O O O Hf O O Hf Hf O O O O O O O Hf O O O Hf Hf Hf O O O O O O O O Hf O O O Hf Hf Hf O Hf O Hf O O Hf O O O O Hf Hf Hf O O O Sm Sr O O O Sm O Sm O O Sr O Sm Sr O Sr O", "tags": "010111010010110100001001011111000111000000000101000011110111110111111000211212212211112222212211112211211212211121122121221121121222211211221221111111111111111111", "positions_angstrom": [[8.918, 8.432, 8.29], [3.083, 0.366, 11.95], [9.775, 1.052, 7.056], [7.91, 10.117, 10.101], [7.387, 2.334, 10.508], [5.583, 0.526, 10.994], [4.837, 8.443, 7.888], [9.816, 8.267, 10.845], [6.283, 1.078, 8.504], [0.777, 1.049, 6.469], [5.133, 7.72, 13.14], [5.702, 6.305, 5.46], [0.807, 0.01, 10.786], [4.993, 6.69, 9.885], [7.134, 6.383, 6.332], [1.609, 10.171, 12.156], [3.78, 4.45, 5.205], [2.109, 9.531, 5.344], [1.842, 8.138, 6.186], [5.511, 2.351, 7.858], [4.194, 6.897, 14.149], [2.535, 3.349, 7.158], [4.111, 5.93, 5.855], [7.998, 3.849, 10.325], [6.579, 3.515, 7.635], [1.589, 1.202, 15.976], [0.46, 1.296, 9.9], [2.39, 4.4, 9.545], [1.835, -0.105, 14.984], [8.584, 8.617, 9.87], [4.159, 5.885, 7.479], [8.142, 3.76, 7.358], [2.794, 3.078, 8.728], [10.258, 3.346, 12.1], [2.112, 5.078, 11.017], [0.456, 7.456, 11.732], [8.94, 2.442, 6.757], [2.239, 0.499, 6.042], [9.228, 8.556, 6.699], [8.087, 7.658, 5.93], [5.133, 6.892, 8.322], [8.111, 5.044, 6.332], [3.501, 2.99, 5.894], [4.367, 2.756, 8.927], [4.866, 2.257, 6.384], [10.146, 2.203, 10.953], [2.849, 6.98, 5.536], [6.752, 4.889, 10.518], [3.508, 9.333, 8.217], [3.264, 0.193, 7.323], [6.653, 6.576, 7.874], [2.259, 8.384, 7.754], [7.46, 7.528, 10.274], [3.413, 5.28, 11.86], [1.169, 4.039, 11.876], [4.261, 10.094, 11.18], [0.204, 7.961, 6.242], [1.181, 6.399, 10.733], [8.957, 4.283, 11.572], [6.006, 6.63, 12.251], [4.672, 8.815, 12.05], [3.331, -0.513, 14.65], [8.663, 4.085, 8.868], [6.852, 0.849, 10.023], [3.615, 9.686, 9.761], [-0.065, 6.772, 13.085], [6.36, 6.469, 10.717], [1.83, 1.896, 9.287], [9.958, 3.132, 13.65], [9.102, 10.183, 6.447], [2.8, 1.732, 5.111], [9.939, 0.973, 8.676], [10.013, 6.981, 23.216], [4.744, 9.412, 19.994], [8.031, 1.678, 19.305], [6.512, 1.733, 23.218], [2.956, 6.539, 17.829], [1.265, 3.026, 23.59], [3.012, 0.258, 21.829], [4.788, 6.899, 19.673], [10.011, 8.233, 21.632], [3.013, 1.732, 23.216], [4.548, 0.187, 18.3], [10.046, 7.909, 19.463], [8.219, 9.478, 19.971], [6.047, 6.54, 15.43], [8.263, 0.588, 23.643], [3.012, 5.509, 21.831], [6.514, 5.508, 21.83], [8.261, 8.276, 23.59], [8.263, 4.396, 22.118], [8.18, 7.008, 19.451], [10.014, 5.51, 21.827], [1.262, 0.586, 23.641], [1.232, -0.239, 17.822], [1.265, 3.791, 19.899], [6.462, 9.7, 17.98], [9.843, 2.813, 19.547], [3.013, 6.982, 23.218], [4.762, 0.586, 23.642], [8.148, 1.242, 16.387], [9.867, 9.284, 17.931], [10.012, 0.259, 21.83], [6.626, 4.994, 14.21], [8.028, 6.702, 15.664], [4.763, 5.836, 23.642], [4.702, 5.437, 18.174], [6.512, 8.232, 21.634], [10.012, 2.983, 21.636], [5.011, 1.414, 16.82], [6.489, 8.143, 19.425], [8.347, 0.114, 18.073], [6.514, 6.981, 23.217], [1.316, 6.745, 19.813], [1.237, 9.357, 19.791], [4.758, 3.027, 23.591], [8.259, 3.028, 23.592], [3.126, 3.963, 18.009], [6.513, 0.259, 21.831], [4.762, 4.205, 19.992], [8.265, 5.836, 23.643], [4.762, 9.646, 22.118], [3.106, 9.257, 17.89], [2.606, 1.149, 18.644], [3.012, 2.982, 21.633], [3.156, 2.79, 19.583], [6.53, 2.979, 19.603], [1.261, 9.646, 22.115], [4.958, 1.676, 19.612], [4.762, 4.396, 22.118], [4.762, 8.276, 23.591], [8.261, 9.647, 22.118], [6.512, 2.981, 21.635], [6.128, 6.868, 17.525], [2.983, 7.908, 19.481], [1.261, 8.277, 23.589], [-0.153, 6.65, 17.823], [8.29, 4.109, 20.018], [3.013, 8.231, 21.633], [10.013, 1.732, 23.218], [1.289, 5.248, 18.084], [1.262, 4.396, 22.118], [1.261, 5.836, 23.643], [5.179, 2.411, 14.198], [4.847, 4.993, 16.152], [6.493, 3.114, 15.833], [5.212, 4.0, 12.504], [1.13, 9.264, 15.927], [-0.169, 1.291, 18.232], [1.286, 4.757, 16.104], [8.827, 5.386, 14.066], [1.012, 0.226, 13.556], [10.084, 2.568, 16.041], [8.543, 4.072, 15.843], [1.603, 8.553, 12.197], [5.551, 0.107, 14.807], [6.447, 4.097, 17.982], [8.354, 5.608, 17.644], [3.212, 3.11, 15.697], [6.199, 8.311, 14.213], [1.921, 7.033, 15.086], [10.058, 3.952, 17.982]]}, "notes_on_the_results": {"known_limit": "Where our DFT code holds a lanthanide's 4f shell in the core, it uses pslibrary's PAW files with an added f projector. That projector was set by agreement with VASP, so a repeat in VASP isn't wholly independent. "}, "run_times": ["melt and quench of 2 cells with the learned potential PET-MAD, 64 runs (162 atoms): 2,085 to 5,682 s each on 4 vCPUs (AMD EPYC, Intel Xeon).", "r²SCAN relaxation in our DFT code, 128 runs (162 atoms): 158 to 825 s each on 16 vCPUs (AMD EPYC, Intel Xeon).", "HSE06 single point in our DFT code, 4 runs (162 atoms): 717 to 1,024 s each on 16 vCPUs (Intel Xeon)."]}